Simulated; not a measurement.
{"material": "amorphous SiO₂/largely crystalline HfO₂ with an oxide layer of 50% Mg and 50% W, at 3.6×10¹⁴ cations/cm²", "family": "thinner and thicker dipole layers between amorphous silica and largely crystalline hafnia", "design": {"dopant": "Mg", "codopant": "W", "share": 50, "cations": 4}, "added_cations_1e14_per_cm2": {"Mg": 1.81, "W": 1.81}, "method": "Learned potentials made this structure. NEP89 quenched the two films, and PET-MAD relaxed them, and then, with every mass set to 25 u, melted the middle of the stack at 5000 K, held it at 3200 K for 4.5 ps, cooled it to 1400 K in 9 ps and then to 100 K, and relaxed it. r²SCAN at 500 eV (PAW, Γ point, dipole correction) then relaxed it for up to 12 steps, towards 0.12 eV/Å. Atoms tagged 0 stayed where the potentials put them, and those tagged 2 moved as one body. The undoped stacks' and crystalline oxides' values were calculated beforehand in the DFT code, with the same PAW files. A threshold shift is the vacuum step of a blank, which is the same stack with a layer of HfO₂, less this stack's. The blank's layer has as many cations as this one. What HSE06 adds to the blank is taken from a blank with eight. No cell was tested for whether bonds still join the silica to the hafnia.", "check_against_measurements": "At this dose the method failed its check. With La, Al and Y, mean shifts from the blank were 0.165 V off, where predicting no shift gives 0.166, though the three came out in the measured order. From the stack with no layer, which wasn't the check's zero, they were 0.05 V off. The measured values were interpolated or scaled from other doses, and the other elements and quantities are unchecked at this one. Measured with Mg alone, in other stacks: −0.2 V (Ritzenthaler et al., ICICDT 2015) and −0.5 V (Sato et al., VLSI Symposium 2008), both at unknown doses. No measured shift was compared for W.", "limits": "There is no silicon channel, gate metal or fixed charge, and the layer was put at the interface by hand. The potentials have no explicit long-range electrostatics. PET-MAD's energies favour large dipoles more than r²SCAN's do, so it probably exaggerates differences between layers. The slab's free faces can set its gap. The melt's height is fixed by an assumed volume for each oxide, which the added thickness mostly repeats.", "note": "This is one small glass. Its step scatters from glass to glass by 0.6 to 1.2 V, depending on the layer, so only the mean of many is a prediction. A state's shares are as the DFT code divides it among the atoms, and another division would give other shares.", "zero_of_the_shifts": "The blank only adds HfO₂ to HfO₂, which should shift nothing, yet its vacuum step lies 0.21 ± 0.05 V from that of the stack with no layer, for an unknown cause. So the zero of these shifts is unsure by about that much, and those from the blank were mostly more negative than the measured ones.", "threshold_shift_of_all_cells_V": {"mean": -0.209, "standard_error": 0.069, "cells": 128, "mean_from_the_stack_with_no_layer": 0.004}, "r2SCAN": {"vacuum_step_hafnia_less_silica_eV": -0.442, "slab_gap_eV": 3.549, "highest_filled_state_shares": {"O": 0.94, "Si": 0.03, "Hf": 0.03, "W": 0.0, "Mg": 0.0}, "lowest_empty_state_shares": {"O": 0.38, "Si": 0.0, "Hf": 0.07, "W": 0.54, "Mg": 0.01}, "threshold_shift_V": -0.243, "largest_force_left_eV_per_angstrom": 0.056, "dopants": {"Mg": {"effective_coordination_number": 4.07, "oxygen_bond_angstrom": 1.993, "share_of_its_oxygens_on_Si": 0.43, "share_of_its_oxygens_on_Hf": 0.71}, "W": {"effective_coordination_number": 4.52, "oxygen_bond_angstrom": 1.833, "share_of_its_oxygens_on_Si": 0.1, "share_of_its_oxygens_on_Hf": 0.8}}, "Si_O_Si_bridges": 43, "oxygens_on_one_Si": 9, "O_O_bonds": 0}, "structure_from_the_learned_potentials": {"cell_angstrom": [10.5, 10.5, 28.0], "elements": "O O O Si O Si Si Si O O O O O O Si O Si Si O O O O O O Si O Si O O Si Si Si O Si O O O Si Si O O O O O O O O Si O O O Si O Si O O O O O O Si O Si O Si O Si O Si O Si O O O O O O O Hf O O O O O O Hf Hf Hf O Hf O Hf O O Hf O O O O O O O O O O Hf O O Hf O O O O Hf O Hf Hf O O O O Hf O Hf O O Hf O O O Hf Hf O O Hf Hf Hf Hf O Hf Hf O O Hf W O O O O Mg O O O O Mg W", "tags": "101000111111111001111000110001010101111100111011101011100000001001110000112112112122122211111222121211211222112211112222212112211111212222212221111111111111", "positions_angstrom": [[5.534, 6.962, 13.011], [4.009, 0.845, 5.853], [3.308, 0.403, 14.482], [4.506, 9.771, 5.968], [3.148, 3.468, 6.32], [2.521, 4.906, 6.917], [3.01, 5.314, 9.923], [9.498, 2.916, 9.31], [5.194, 9.739, 12.528], [0.503, 8.026, 10.237], [9.547, 1.814, 13.038], [0.83, 7.786, 12.73], [5.405, 4.307, 12.521], [6.826, 5.887, 10.918], [5.536, 2.705, 12.184], [4.399, 2.02, 8.213], [7.486, 9.611, 6.159], [4.793, 3.126, 9.35], [3.472, 6.17, 15.635], [2.648, 1.003, 10.717], [7.353, 8.538, 11.981], [7.993, 0.663, 6.018], [10.472, 0.589, 6.402], [8.596, 8.468, 5.745], [6.089, 8.53, 12.998], [5.634, 4.499, 8.957], [9.773, 7.464, 6.301], [3.448, 8.718, 5.257], [9.188, 4.302, 8.43], [1.866, 2.369, 10.714], [3.411, 1.947, 6.915], [6.358, 5.627, 12.485], [0.634, 7.739, 5.411], [0.621, 1.643, 13.362], [2.069, 1.305, 7.574], [1.362, 2.617, 12.251], [2.818, 8.76, 11.336], [7.555, 9.547, 10.735], [1.64, 7.704, 11.298], [8.72, 2.915, 10.721], [2.666, 6.396, 6.209], [0.243, 10.16, 8.798], [8.633, 8.845, 9.779], [3.122, 3.598, 10.175], [1.872, 6.08, 10.748], [9.349, 5.873, 6.228], [6.146, 9.761, 9.914], [0.498, 9.065, 13.691], [1.042, 0.036, 13.022], [8.902, 1.745, 8.296], [5.6, 2.478, 10.544], [9.834, 4.478, 6.942], [4.314, 6.0, 10.521], [8.372, 1.864, 11.931], [0.612, 2.728, 9.697], [1.863, 9.152, 7.097], [10.144, 7.732, 7.878], [6.03, 9.548, 5.386], [9.42, 3.087, 6.136], [0.948, 4.583, 7.091], [9.185, 1.55, 6.696], [3.348, 5.159, 8.274], [5.72, 5.998, 9.725], [7.209, 9.273, 7.722], [2.166, 7.961, 5.982], [7.03, 2.302, 12.701], [10.1, 8.717, 9.164], [7.444, 5.536, 13.668], [1.078, 0.036, 7.458], [4.611, 9.432, 7.566], [5.838, 8.989, 8.52], [5.655, 7.423, 8.908], [4.587, 2.446, 17.03], [9.453, 9.208, 14.054], [1.512, 4.166, 22.691], [5.597, 7.557, 19.096], [7.969, 1.266, 18.299], [3.951, 0.657, 22.741], [8.509, 9.632, 18.806], [8.617, 0.773, 15.704], [1.548, 2.42, 20.734], [9.722, 9.088, 17.213], [1.511, 0.666, 22.687], [6.764, 7.661, 22.692], [10.367, 0.179, 19.118], [5.389, 4.16, 21.218], [0.141, 4.163, 21.215], [8.057, 5.909, 22.315], [2.577, 3.667, 16.076], [6.157, 2.27, 18.445], [2.314, 0.329, 17.346], [2.225, 6.537, 18.809], [3.417, 8.246, 13.873], [3.954, 4.159, 22.742], [5.389, 0.658, 21.219], [9.202, 0.662, 22.743], [7.078, 3.062, 16.786], [1.55, 9.411, 20.733], [1.048, 2.018, 14.876], [9.205, 4.161, 22.741], [5.932, 5.79, 16.745], [0.385, 7.668, 19.167], [9.52, 2.414, 20.925], [3.502, 5.152, 18.394], [9.273, 3.534, 15.44], [8.055, 9.409, 22.317], [9.525, 9.414, 20.928], [4.272, 2.409, 20.928], [4.962, 9.197, 18.255], [8.644, 5.258, 17.855], [6.799, 5.912, 20.732], [9.523, 5.912, 20.922], [3.092, 8.438, 18.854], [9.861, 6.822, 17.433], [8.298, 7.608, 18.808], [0.649, 4.065, 16.427], [8.054, 2.411, 22.318], [4.274, 9.408, 20.925], [6.8, 9.406, 20.734], [6.764, 4.163, 22.688], [1.513, 7.66, 22.685], [3.395, 10.482, 12.468], [1.55, 5.908, 20.729], [8.247, 9.171, 15.633], [8.354, 7.147, 15.894], [4.274, 5.909, 20.925], [0.138, 0.665, 21.218], [5.27, 0.548, 19.071], [1.612, 7.612, 17.083], [5.857, 4.18, 19.011], [1.287, 9.477, 18.355], [4.327, 4.525, 16.835], [9.205, 7.659, 22.738], [6.941, 9.46, 17.395], [0.141, 7.66, 21.213], [5.392, 7.658, 21.218], [2.805, 5.908, 22.314], [2.804, 2.411, 22.317], [3.954, 7.658, 22.742], [6.964, 5.99, 18.55], [2.805, 9.408, 22.316], [6.797, 2.41, 20.735], [6.761, 0.66, 22.688], [2.874, 1.547, 15.921], [8.701, 2.248, 16.676], [0.099, 5.79, 15.658], [6.586, 8.659, 14.551], [4.222, 8.787, 16.416], [0.791, 5.248, 18.07], [6.479, 6.723, 15.127], [10.26, 2.573, 17.566], [1.297, 8.836, 15.076], [4.321, 1.864, 12.7], [8.177, 0.435, 11.235], [8.922, 5.419, 14.831], [2.938, 7.895, 15.499]]}, "structure_after_r2SCAN": {"cell_angstrom": [10.5, 10.5, 28.0], "elements": "O O O Si O Si Si Si O O O O O O Si O Si Si O O O O O O Si O Si O O Si Si Si O Si O O O Si Si O O O O O O O O Si O O O Si O Si O O O O O O Si O Si O Si O Si O Si O Si O O O O O O O Hf O O O O O O Hf Hf Hf O Hf O Hf O O Hf O O O O O O O O O O Hf O O Hf O O O O Hf O Hf Hf O O O O Hf O Hf O O Hf O O O Hf Hf O O Hf Hf Hf Hf O Hf Hf O O Hf W O O O O Mg O O O O Mg W", "tags": "101000111111111001111000110001010101111100111011101011100000001001110000112112112122122211111222121211211222112211112222212112211111212222212221111111111111", "positions_angstrom": [[5.474, 6.886, 12.904], [4.009, 0.845, 5.853], [3.266, 0.302, 14.4], [4.506, 9.771, 5.968], [3.148, 3.468, 6.32], [2.521, 4.906, 6.917], [3.01, 5.281, 9.917], [9.487, 2.917, 9.311], [5.136, 9.664, 12.476], [0.5, 7.984, 10.202], [9.522, 1.753, 12.985], [0.806, 7.699, 12.683], [5.326, 4.249, 12.424], [6.826, 5.825, 10.865], [5.507, 2.649, 12.137], [4.399, 2.02, 8.213], [7.486, 9.611, 6.159], [4.794, 3.115, 9.343], [3.405, 5.957, 15.506], [2.623, 0.958, 10.626], [7.306, 8.484, 11.934], [7.993, 0.663, 6.018], [10.472, 0.589, 6.402], [8.596, 8.468, 5.745], [6.025, 8.447, 12.933], [5.621, 4.484, 8.922], [9.773, 7.464, 6.301], [3.448, 8.718, 5.257], [9.188, 4.302, 8.43], [1.852, 2.324, 10.687], [3.411, 1.947, 6.915], [6.3, 5.553, 12.408], [0.634, 7.739, 5.411], [0.583, 1.532, 13.309], [2.069, 1.305, 7.574], [1.362, 2.524, 12.234], [2.8, 8.7, 11.271], [7.533, 9.521, 10.724], [1.625, 7.642, 11.266], [8.695, 2.904, 10.711], [2.666, 6.396, 6.209], [0.243, 10.16, 8.798], [8.628, 8.838, 9.772], [3.13, 3.571, 10.161], [1.854, 6.022, 10.727], [9.349, 5.873, 6.228], [6.131, 9.768, 9.902], [0.451, 8.97, 13.642], [0.99, -0.065, 12.942], [8.902, 1.745, 8.296], [5.618, 2.433, 10.501], [9.834, 4.478, 6.942], [4.312, 5.982, 10.497], [8.334, 1.839, 11.907], [0.602, 2.739, 9.686], [1.863, 9.152, 7.097], [10.144, 7.732, 7.878], [6.03, 9.548, 5.386], [9.42, 3.087, 6.136], [0.948, 4.583, 7.091], [9.185, 1.55, 6.696], [3.348, 5.159, 8.274], [5.712, 5.981, 9.692], [7.209, 9.273, 7.722], [2.166, 7.961, 5.982], [6.997, 2.278, 12.684], [10.096, 8.716, 9.165], [7.358, 5.431, 13.6], [1.078, 0.036, 7.458], [4.611, 9.432, 7.566], [5.838, 8.989, 8.52], [5.655, 7.423, 8.908], [4.499, 2.25, 16.911], [9.397, 9.084, 13.965], [1.402, 3.977, 22.556], [5.492, 7.381, 18.964], [7.885, 1.096, 18.194], [3.841, 0.468, 22.606], [8.402, 9.441, 18.704], [8.527, 0.6, 15.586], [1.437, 2.23, 20.6], [9.637, 8.891, 17.109], [1.401, 0.477, 22.553], [6.654, 7.472, 22.557], [10.275, -0.015, 18.984], [5.278, 3.971, 21.083], [0.03, 3.974, 21.081], [7.947, 5.72, 22.181], [2.494, 3.489, 16.005], [6.066, 2.076, 18.331], [2.327, 0.103, 17.289], [2.131, 6.324, 18.688], [3.343, 8.085, 13.789], [3.844, 3.97, 22.607], [5.278, 0.469, 21.084], [9.091, 0.473, 22.609], [6.974, 2.874, 16.672], [1.439, 9.222, 20.599], [0.975, 1.865, 14.835], [9.094, 3.972, 22.606], [5.839, 5.638, 16.639], [0.3, 7.473, 19.035], [9.41, 2.225, 20.791], [3.405, 4.937, 18.283], [9.166, 3.361, 15.343], [7.945, 9.22, 22.182], [9.415, 9.225, 20.793], [4.162, 2.22, 20.793], [4.832, 9.017, 18.144], [8.532, 5.066, 17.723], [6.688, 5.722, 20.597], [9.413, 5.722, 20.787], [2.986, 8.217, 18.743], [9.76, 6.621, 17.329], [8.207, 7.419, 18.704], [0.564, 3.88, 16.317], [7.944, 2.222, 22.184], [4.163, 9.219, 20.791], [6.69, 9.216, 20.6], [6.653, 3.974, 22.553], [1.403, 7.471, 22.55], [3.352, 10.428, 12.4], [1.439, 5.719, 20.594], [8.187, 9.014, 15.548], [8.272, 6.982, 15.784], [4.164, 5.72, 20.79], [0.027, 0.476, 21.083], [5.165, 0.366, 18.945], [1.534, 7.388, 16.947], [5.755, 3.996, 18.872], [1.184, 9.275, 18.224], [4.252, 4.34, 16.729], [9.095, 7.47, 22.603], [6.857, 9.284, 17.294], [0.03, 7.471, 21.078], [5.282, 7.469, 21.084], [2.694, 5.719, 22.179], [2.693, 2.221, 22.182], [3.843, 7.469, 22.607], [6.862, 5.814, 18.436], [2.695, 9.218, 22.181], [6.687, 2.22, 20.6], [6.65, 0.471, 22.553], [2.815, 1.379, 15.885], [8.607, 2.07, 16.574], [0.022, 5.602, 15.537], [6.509, 8.547, 14.483], [4.16, 8.547, 16.304], [0.679, 5.054, 17.961], [6.387, 6.611, 15.053], [10.176, 2.382, 17.45], [1.256, 8.758, 15.02], [4.285, 1.801, 12.621], [8.14, 0.412, 11.217], [8.822, 5.248, 14.759], [2.853, 7.684, 15.398]]}, "run_times": ["melt and quench of 2 cells with the learned potential PET-MAD, 64 runs (156 atoms): 2,168 to 6,032 s each on 4 vCPUs (AMD EPYC, Intel Xeon).", "r²SCAN relaxation, 128 runs (156 atoms): 76 to 901 s each on 16 vCPUs (AMD EPYC, Intel Xeon).", "HSE06 single point, 4 runs (156 atoms): 387 to 695 s each on 16 vCPUs (AMD EPYC)."]}